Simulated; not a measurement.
{"formula": "AgMnZrS4", "space_group": "Imma", "property": "magnetocrystalline anisotropy and orbital moments", "method": {"name": "r²SCAN with spin–orbit coupling, in the projected form, by second variation, without the spins' canting", "program": "dft", "known_error": "Our tests hardly cover such a crystal, and so don't give its error. r²SCAN has no unique form for spins that can tilt. On 60 random magnets with small cells, in the DFT code but with older PAW data and coarser k-meshes, the spin–orbit part in its multicollinear form, which we trust less, differed from the projected form's by a median of 21%, and had the other sign for 6."}, "notes": ["The anisotropy is for 0 K, and includes the dipolar energy. We haven't tested the orbital moments against measurements.", "The remaining notes are on the crystal's structure and ground state.", "r²SCAN can choose the wrong magnetic order, or give one to a crystal that really has none."], "caution": "Some of these results are doubtful; see the notes after them.", "values": {"anisotropy_constant_MJ_per_m3": 0.36, "anisotropy_energy_meV_per_magnetic_atom": 0.33, "easy_axis": "c", "hard_axis": "b", "direction_is_clear_of_the_known_error": null, "orbital_moments_μB": {"spins along c": {"Mn": -0.006}, "spins along a": {"Mn": 0.003}}}, "structure": {"cell": {"a": 7.194, "b": 7.398, "c": 11.075}, "sites": [["Ag", "4e", 0, 0.25, 0.6454], ["Mn", "4c", 0.25, 0.25, 0.25], ["Zr", "4a", 0, 0, 0], ["S", "8h", 0, 0.0352, 0.2368], ["S", "8i", 0.2416, 0.25, 0.0063]], "relaxed_in": "r²SCAN", "starting_structure": "a calculated one from the Alexandria database"}, "ground_state": {"method": "r²SCAN", "program": "dft", "energy_above_hull_meV_per_atom": 18, "magnetic_order": "antiferromagnetic"}, "notes_on_the_results": {"notes": ["In the calculated order, spins are opposed in all of the Mn–Mn pairs at 3.60 Å. The real crystal's pattern can be another.", "These values may be far off, even in sign, since it is an insulator whose Mn has 4 of one spin's d orbitals, and none of the other's, over 80% full.", "Spin–orbit coupling is added to the collinear state by second variation. In r²SCAN the spin moments within atomic spheres are Mn ±3.73 μB. Without spin–orbit coupling, and on a rough k-mesh, the gap is about 0.1 eV.", "The easiest direction comes out as c. Spins along a cost 0.330 meV per magnetic atom more, and along b, the hardest, 0.371. The barrier between the first two is K = 0.359 MJ/m³, to within about 0.001 from the k-points and their smearing. In our tests on insulators semilocal functionals have missed by as much as this K, so which direction is easiest is in some doubt.", "In meV per magnetic atom, the energy along a less that along c is made of +0.283 from spin–orbit coupling in second variation and +0.047 from the dipolar fields between the atoms (without a sample's shape). Half the change in each element's spin–orbit energy is Ag +0.007, Mn +0.336, Zr +0.003, S −0.064. That splits what two elements cause together equally between them, and would add up to the first part if second order were exact.", "Orbital moments are means over a site's atoms, projected on orthogonalised (Löwdin) atomic orbitals, in second variation, and positive where parallel to the atom's spin.", "The dipolar part is summed over the spin density of the run without spin–orbit coupling. It leaves out each atom's field on itself, taking an atom to be all the points that lie nearest to it. With touching spheres as the atoms, it would be +0.052 meV per magnetic atom, in place of +0.047.", "In its projected form, r²SCAN sees the spin density only along the direction that is being tested, so a tilt of the spins away from that direction has no exchange field. Symmetry lets the spins cant when they lie along some of these directions. The projected form leaves out the energy of that canting, which can exceed the whole anisotropy, and reverse its sign. Second variation in the multicollinear form, which includes canting but can also give an ion a false anisotropy, above all one of spin ½, would make the whole energy along a less that along c +0.352 meV per magnetic atom, in place of +0.330.", "The finest k-mesh has 384 points, with a smearing of 0.05 eV. The directions are compared by their free energies at that smearing. The PAW data and the cutoff, of 528 eV, are the defaults of the DFT code.", "The remaining notes are on the crystal's structure and ground state.", "Calculated moments can open a gap as narrow as this crystal's in one that is really a metal, as r²SCAN's do in TaSe₂, though a real gap may also be wider."]}, "run_times": {"this_property": ["r²SCAN single point (14 atoms, 48 k-points, spin-polarised): 27 s on 4 vCPUs (Intel Xeon).", "NumPy and SciPy, dipolar sum over the spin density: 14 s on 4 vCPUs (Intel Xeon).", "r²SCAN single point with force-theorem magnetic anisotropy, continued from the converged state, 2 runs (14 atoms, 48 k-points, 384-point k-mesh for the non-self-consistent bands, spin-polarised): 3.1 to 3.2 min each on 4 vCPUs (Intel Xeon).", "Together these used 28 vCPU-minutes."]}}